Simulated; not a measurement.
{"formula": "C12H15NO", "space_group": "P2_1", "property": "electric field gradients and quadrupole couplings", "method": {"name": "r²SCAN+rVV10", "program": "dft", "known_error": "In our tests on 74 crystals, 83 quadrupole couplings of various elements lay typically 10% from the measured ones, and within 25% four times in five, though small ones can be far off."}, "notes": ["The gradients are for atoms at rest. Vzz is the tensor's principal value of largest size. A coupling is the size of eQVzz/h, for the isotope's tabulated quadrupole moment Q (Stone, IAEA, INDC(NDS)-0833, 2021). A site's number counts its element's sites in the structure's order.", "Our tests had no ²H, and no ¹⁴N in a molecule. Where water or a CH₃, NH₃ or NH₄ group turns, a measured coupling is an average, and can be far smaller.", "The remaining notes are on the crystal's structure and ground state.", "In a crystal of molecules, the gap in r²SCAN+rVV10 was typically 35 to 45% narrower than by G₀W₀ in our tests."], "caution": "Some of these results are doubtful; see the notes after them.", "values": {"sites": {"C1": {"Vzz_1e21_V_per_m2": 2.79, "asymmetry": 0.74}, "C2": {"Vzz_1e21_V_per_m2": -0.48, "asymmetry": 0.91}, "C3": {"Vzz_1e21_V_per_m2": -0.96, "asymmetry": 0.96}, "C4": {"Vzz_1e21_V_per_m2": 0.67, "asymmetry": 0.15}, "C5": {"Vzz_1e21_V_per_m2": -0.69, "asymmetry": 0.87}, "C6": {"Vzz_1e21_V_per_m2": 2.87, "asymmetry": 0.35}, "C7": {"Vzz_1e21_V_per_m2": 0.48, "asymmetry": 0.59}, "C8": {"Vzz_1e21_V_per_m2": 0.73, "asymmetry": 0.65}, "C9": {"Vzz_1e21_V_per_m2": 1.33, "asymmetry": 0.71}, "C10": {"Vzz_1e21_V_per_m2": -3.9, "asymmetry": 0.01}, "C11": {"Vzz_1e21_V_per_m2": 1.88, "asymmetry": 0.53}, "C12": {"Vzz_1e21_V_per_m2": 5.67, "asymmetry": 0.1}, "H1": {"Vzz_1e21_V_per_m2": 2.78, "asymmetry": 0.01, "isotope": "2H", "quadrupole_coupling_size_MHz": 0.192, "highest_NQR_line_MHz": 0.145}, "H2": {"Vzz_1e21_V_per_m2": 2.8, "asymmetry": 0.07, "isotope": "2H", "quadrupole_coupling_size_MHz": 0.194, "highest_NQR_line_MHz": 0.148}, "H3": {"Vzz_1e21_V_per_m2": 2.72, "asymmetry": 0.02, "isotope": "2H", "quadrupole_coupling_size_MHz": 0.188, "highest_NQR_line_MHz": 0.142}, "H4": {"Vzz_1e21_V_per_m2": 2.76, "asymmetry": 0.02, "isotope": "2H", "quadrupole_coupling_size_MHz": 0.191, "highest_NQR_line_MHz": 0.144}, "H5": {"Vzz_1e21_V_per_m2": 2.75, "asymmetry": 0.02, "isotope": "2H", "quadrupole_coupling_size_MHz": 0.19, "highest_NQR_line_MHz": 0.143}, "H6": {"Vzz_1e21_V_per_m2": 2.8, "asymmetry": 0.02, "isotope": "2H", "quadrupole_coupling_size_MHz": 0.194, "highest_NQR_line_MHz": 0.147}, "H7": {"Vzz_1e21_V_per_m2": 2.69, "asymmetry": 0.03, "isotope": "2H", "quadrupole_coupling_size_MHz": 0.186, "highest_NQR_line_MHz": 0.141}, "H8": {"Vzz_1e21_V_per_m2": 2.79, "asymmetry": 0.04, "isotope": "2H", "quadrupole_coupling_size_MHz": 0.193, "highest_NQR_line_MHz": 0.147}, "H9": {"Vzz_1e21_V_per_m2": 2.88, "asymmetry": 0.05, "isotope": "2H", "quadrupole_coupling_size_MHz": 0.199, "highest_NQR_line_MHz": 0.152}, "H10": {"Vzz_1e21_V_per_m2": 2.67, "asymmetry": 0.02, "isotope": "2H", "quadrupole_coupling_size_MHz": 0.184, "highest_NQR_line_MHz": 0.139}, "H11": {"Vzz_1e21_V_per_m2": 2.8, "asymmetry": 0.03, "isotope": "2H", "quadrupole_coupling_size_MHz": 0.193, "highest_NQR_line_MHz": 0.146}, "H12": {"Vzz_1e21_V_per_m2": 2.58, "asymmetry": 0.02, "isotope": "2H", "quadrupole_coupling_size_MHz": 0.178, "highest_NQR_line_MHz": 0.135}, "H13": {"Vzz_1e21_V_per_m2": 2.73, "asymmetry": 0.02, "isotope": "2H", "quadrupole_coupling_size_MHz": 0.189, "highest_NQR_line_MHz": 0.142}, "H14": {"Vzz_1e21_V_per_m2": 2.71, "asymmetry": 0.02, "isotope": "2H", "quadrupole_coupling_size_MHz": 0.187, "highest_NQR_line_MHz": 0.141}, "H15": {"Vzz_1e21_V_per_m2": 2.61, "asymmetry": 0.02, "isotope": "2H", "quadrupole_coupling_size_MHz": 0.18, "highest_NQR_line_MHz": 0.136}, "O": {"Vzz_1e21_V_per_m2": -16.7, "asymmetry": 0.29, "isotope": "17O", "quadrupole_coupling_size_MHz": 10.3, "highest_NQR_line_MHz": 3.06}, "N": {"Vzz_1e21_V_per_m2": -7.97, "asymmetry": 0.06, "Vzz_axis": "towards a neighbouring C", "isotope": "14N", "quadrupole_coupling_size_MHz": 3.94, "highest_NQR_line_MHz": 3.01}}}, "structure": {"cell": {"a": 7.15, "b": 6.384, "c": 10.873, "beta": 101.88}, "sites": [["C", "2a", 0.0051, 0, 0.2555], ["C", "2a", 0.0424, 0.1048, 0.7673], ["C", "2a", 0.0999, 0.347, 0.9565], ["C", "2a", 0.108, 0.3244, 0.8155], ["C", "2a", 0.1131, 0.0417, 0.6495], ["C", "2a", 0.1581, 0.9882, 0.3482], ["C", "2a", 0.2792, 0.2405, 0.0301], ["C", "2a", 0.3246, 0.3538, 0.821], ["C", "2a", 0.3305, 0.0449, 0.6755], ["C", "2a", 0.367, 0.4072, 0.6039], ["C", "2a", 0.4069, 0.2665, 0.7118], ["C", "2a", 0.4234, 0.2645, 0.9474], ["H", "2a", 0.0339, 0.7844, 0.0257], ["H", "2a", 0.0464, 0.6543, 0.7789], ["H", "2a", 0.0555, 0.1473, 0.5717], ["H", "2a", 0.0613, 0.8854, 0.6188], ["H", "2a", 0.1136, 0.5958, 0.2482], ["H", "2a", 0.1062, 0.5126, 0.9806], ["H", "2a", 0.0979, -0.0089, 0.8416], ["H", "2a", 0.2155, 0.8408, 0.389], ["H", "2a", 0.2299, 0.1299, 0.3879], ["H", "2a", 0.2598, 0.0721, 0.043], ["H", "2a", 0.3331, 0.3059, 0.1234], ["H", "2a", 0.3558, 0.5222, 0.8321], ["H", "2a", 0.3871, -0.0115, 0.5959], ["H", "2a", 0.3869, 0.9417, 0.7553], ["H", "2a", 0.437, 0.7625, 0.2572], ["O", "2a", 0.4073, 0.7234, 0.0243], ["N", "2a", 0.3372, 0.5186, 0.5184]], "relaxed_in": "r²SCAN+rVV10", "starting_structure": "a measured one from the Crystallography Open Database"}, "ground_state": {"method": "r²SCAN+rVV10", "program": "dft", "energy_above_hull_meV_per_atom": 173, "magnetic_order": "none"}, "notes_on_the_results": {"notes": ["Among the atoms of N, Vzz lies along 2 different directions.", "By Löwdin's projections, N's p orbital along the axis of Vzz holds 1.50 electrons, and the two across it 1.12 each on average. These counts move charge from anions to cations, so they compare only between sites with like neighbours, and to about 0.03 electron. In our tests such counts followed large changes of a gradient, but not always those of about 10%.", "Where the asymmetry is near 1, Vzz's sign and axis say little.", "The remaining notes are on the crystal's structure and ground state.", "Its volume ends 5% smaller than in the measured structure from which it began. The calculation leaves out thermal and zero-point expansion."]}, "run_times": {"this_property": ["r²SCAN+rVV10 single point with electric field gradients (58 atoms, 90 k-points): 25 s on 16 vCPUs (AMD EPYC).", "r²SCAN+rVV10 single point (58 atoms, 90 k-points): 33 s on 16 vCPUs (AMD EPYC).", "Together these used 15 vCPU-minutes."]}}